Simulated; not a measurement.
{"formula": "Ti3RhIr2", "space_group": "P4/mmm", "property": "orbital make-up of the electronic states", "method": {"name": "r²SCAN, with Löwdin's projections of the states", "program": "our DFT code", "known_error": "In our tests on 61 crystals, our DFT code and VASP agreed within 0.05 eV on a centre and 1 point on a share nine times in ten, but another choice of orbitals often changes a share by 10 to 60% of itself, and typically moves a centre by 0.1 eV, or by 0.3 for an early metal's d and 0.7 for a metal's p."}, "notes": ["Our DFT code projects the states on free atoms' orbitals, made orthogonal by Löwdin's method, and our own script averages over energy, so counts and shares are approximate.", "A shell's centre is the mean energy of the middle 80% of its filled states, over all its element's atoms, and its marks are the means around their 10% and 90% points. Its count includes its share of the bonds, so a formally empty shell has one too.", "Energies are from the Fermi level, and states are counted down to −12 eV, or −17 for Ti 3d. A shell may have gaps between its marks, so its centre is a mean and needn't be a level. Weight in a distant band can pull a mark far out, and the centre too.", "Densities of states are of both spins, and are converged to about 5%, except beside narrow peaks and in dips. Those at the Fermi level are averaged over about 0.1 eV, so beside a steep edge they take in its tail.", "The rest of the states lies in shells that aren't named, such as most elements' outer s, or in no orbital, as between the atoms. Most metals' empty p shells aren't projected on, so their neighbours' counts and shares take in part of that weight.", "These states are calculated without spin–orbit coupling, which would split Ir 5d."], "structure": {"cell": {"a": 2.931, "c": 10.341}, "sites": [["Ti", "1a", 0, 0, 0], ["Ti", "2g", 0, 0, 0.3342], ["Rh", "1d", 0.5, 0.5, 0.5], ["Ir", "2h", 0.5, 0.5, 0.1669]], "relaxed_in": "r²SCAN", "starting_structure": "a calculated one from the Alexandria database"}, "values": {"filled_shells": {"Ti 3d": {"electrons_per_atom": 2.8, "centre_eV": -2.8, "lower_mark_eV": -5.2, "upper_mark_eV": -0.3}, "Rh 4d": {"electrons_per_atom": 8.3, "centre_eV": -3.36, "lower_mark_eV": -4.8, "upper_mark_eV": -1.7}, "Ir 5d": {"electrons_per_atom": 8.0, "centre_eV": -3.75, "lower_mark_eV": -5.4, "upper_mark_eV": -1.9}}, "states_at_the_fermi_level_per_eV_per_atom": 0.89, "mean_states_per_eV_per_atom_in_ranges_from_the_fermi_level": {"−1.5 to 0 eV": 0.52, "−0.3 to 0 eV": 0.78, "0 to 0.3 eV": 1.03, "0 to 1.5 eV": 1.34}, "shares_at_the_fermi_level_percent": {"Ti 3d": 70, "Ir 5d": 12, "Rh 4d": 7, "the rest": 11}, "states_at_the_fermi_level_per_eV_per_atom_of_its_element": {"Ti 3d": 1.25, "Rh 4d": 0.39, "Ir 5d": 0.31}}, "ground_state": {"method": "r²SCAN", "program": "our DFT code", "energy_above_hull_meV_per_atom": 26, "magnetic_order": "none"}, "notes_on_the_results": {"notes": ["Within 1.5 eV of the Fermi level the density of states, per eV and atom and averaged over about 0.1 eV, is highest (1.75) at +1.45 eV. Within 1.5 eV of the Fermi level it is lowest (0.41) at −1.25 eV."]}, "run_times": {"this_property": ["Our DFT code, r²SCAN single point with density of states (6 atoms, 576 k-points, 3,388-point k-mesh for the density of states): 33 s on 4 vCPUs (AMD EPYC)."]}}